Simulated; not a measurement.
{"formula": "SrMnBi2", "space_group": "I4/mmm", "property": "dilute substitutional solute", "of": {"solute": "Cu"}, "method": {"name": "r²SCAN+rVV10 supercell, relaxed in a fixed cell and corrected for its strain", "program": "dft", "known_error": "In pure non-magnetic metals, plain r²SCAN missed 22 measured heats of solution by 0.13 eV on average and up to 0.5, 32 changes of volume by 0.6 Å³ and up to 3.8, with transition metals' the worst, and 18 bindings with a vacancy by 0.07 eV and up to 0.2, and all three heats at saturation were 0.3 to 0.7 eV too high; no compound was checked; no magnet was checked in this functional."}, "notes": ["One atom of Cu took the place of one of Mn or Bi or Sr in an antiferromagnetic supercell of 48 atoms that repeats every 10.2 Å, and the atoms were relaxed in the fixed cell. Each of four unlike sites was calculated.", "An element's sites are numbered in the order in which the structure lists them.", "The values leave out spin–orbit coupling.", "The remaining notes are on the crystal's structure and ground state.", "A real form can lie above another if it is made at high pressure or temperature. DFT can also misrank two forms, as r²SCAN puts rutile above anatase, and hcp Co above bcc.", "r²SCAN+rVV10 can give a metal moments that are too large, or that the real one lacks, and can choose the wrong order."], "caution": "The crystal's structure or ground state is in some doubt; see the notes after the results.", "structure": {"cell": {"a": 4.54, "c": 23.213}, "sites": [["Sr", "4e", 0, 0, 0.1147], ["Mn", "4d", 0, 0.5, 0.25], ["Bi", "4c", 0, 0.5, 0], ["Bi", "4e", 0, 0, 0.3243]], "relaxed_in": "r²SCAN+rVV10", "starting_structure": "a measured one from the Crystallography Open Database"}, "values": {"replaces": "Mn", "heat_of_solution_from_its_element_eV": 0.4, "chemical_potential_of_the_replaced_atom_for_that_heat_from_its_element_eV": -0.19, "heat_of_solution_at_saturation_eV": 0.4, "change_of_volume_Å3_per_solute_atom": -7.8}, "ground_state": {"method": "r²SCAN+rVV10", "program": "dft", "energy_above_hull_meV_per_atom": 12, "magnetic_order": "antiferromagnetic"}, "notes_on_the_results": {"notes": ["Its heat of solution on Mn is 0.40 eV, counted from fcc Cu (space group Fm-3m). That is for the growth of the host that favours the solute most, with a chemical potential, counted from the element at 0 K, of −0.19 eV for Mn, in equilibrium with solid SrBi₂ (structure by analogy). The heat would be 0.78 eV on Bi1, 1.85 eV on Sr and 2.28 eV on Bi2, in the growth that favours each. So those differences needn't be site preferences. The Cu prefers the site of Mn to that of Bi1 by 0.67 eV where the host is grown poorest in Mn, the site of Mn to that of Bi1 by 0.18 eV where it is poorest in Bi, and the site of Mn to that of Bi1 by 0.57 eV where it is poorest in Sr. None of the compounds of Cu that were calculated would form first in that growth, so the heat at saturation is the same. The higher the heat at saturation, the less dissolves.", "With the Cu on Mn, relaxing moves the nearest atoms: 4 Bi by 0.02 Å inwards; 4 Mn by 0.02 Å inwards. The Cu stays on the site, and as nearest neighbours has 4 Bi at 2.83 Å and 4 Mn at 3.19 Å. By the cell's stress and the host's bulk modulus, each atom of Cu would shrink the crystal by 7.8 Å³, or 26% of a mean atom's volume. The Cu itself has next to no moment. The cell has a net moment of 4.91 μB.", "On Bi1 the Cu would change the volume by −18.4 Å³, and has 4 Bi at 2.72 to 2.92 Å and 4 Sr at 3.58 Å. On Sr it would change the volume by −2.7 Å³, ends 1.32 Å off the site, and has 4 Bi at 2.69 Å. On Bi2 it would change the volume by −10.7 Å³, and has 4 Mn at 2.52 Å.", "No site between the atoms was calculated. Each cell was relaxed again after the Cu had been pushed 0.3 Å off its place, so that no symmetry could hold it. That gained no more than 0.02 eV. A lower form may still have been missed. Zero-point motion and the entropy of vibrations are left out.", "The remaining notes are on the crystal's structure and ground state.", "The crystal lies 12 meV per atom above another structure of this formula, one from the Materials Project in space group I4/mmm too but with its atoms arranged differently."]}, "run_times": {"this_property": ["Choice of a supercell: 3 s on 16 vCPUs (AMD EPYC).", "r²SCAN+rVV10 single point, 16 runs (spin-polarised): from 42 s (48 atoms, 12 k-points) to 20 min (48 atoms, 120 k-points) on 16 vCPUs, summing to 79 min.", "r²SCAN+rVV10 relaxation in a fixed cell, 12 runs (48 atoms, 12 k-points, spin-polarised): from 52 s (4 steps) to 5.9 min (8 steps) on 16 vCPUs, summing to 29 min.", "Together these used 29 vCPU-hours.", "Its runs, timed or not, include those on the perfect crystal, but not any shared ones behind its elements' energies and its competing phases."]}}